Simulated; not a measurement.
{"formula": "Ca4SiN", "space_group": "Cmcm", "property": "electric field gradients and quadrupole couplings", "method": {"name": "r²SCAN+rVV10", "program": "dft", "known_error": "In our tests on 74 crystals, none a known magnet or with a U, 83 quadrupole couplings lay typically 10% from the measured ones, but small ones can be far off, and in four salts with nearly degenerate d orbitals Fe's Mössbauer splittings were mostly 1.6 to 3 times too large."}, "notes": ["The gradients are for atoms at rest. Vzz is the tensor's principal value of largest size. A coupling is the size of eQVzz/h, for the isotope's tabulated quadrupole moment Q (Stone, IAEA, INDC(NDS)-0833, 2021). A site's number counts its element's sites in the structure's order.", "The gradients are those of the magnetic state, whose order, uneven filling of the orbitals or slight distortion can give a site a gradient or an asymmetry that the structure's symmetry forbids. Where it makes a site's atoms differ, the largest is given. An NQR line leaves out the hyperfine field of that order, which would split it.", "The remaining notes are on the crystal's structure and ground state.", "r²SCAN+rVV10 can give a metal moments that are too large, or that the real one lacks, and can choose the wrong order."], "caution": "Some of these results are doubtful; see the notes after them.", "values": {"sites": {"Ca1": {"Vzz_1e21_V_per_m2": -8.05, "asymmetry": 0.02, "isotope": "43Ca", "quadrupole_coupling_size_MHz": 7.94, "highest_NQR_line_MHz": 1.7}, "Ca2": {"Vzz_1e21_V_per_m2": -9.12, "asymmetry": 0.21, "isotope": "43Ca", "quadrupole_coupling_size_MHz": 9.0, "highest_NQR_line_MHz": 1.92}, "Ca3": {"Vzz_1e21_V_per_m2": -4.12, "asymmetry": 0.44, "isotope": "43Ca", "quadrupole_coupling_size_MHz": 4.06, "highest_NQR_line_MHz": 0.853}, "Si": {"Vzz_1e21_V_per_m2": 2.95, "asymmetry": 0.37}, "N": {"Vzz_1e21_V_per_m2": -0.69, "asymmetry": 0.91, "Vzz_axis": "along c", "isotope": "14N", "quadrupole_coupling_size_MHz": 0.34, "highest_NQR_line_MHz": 0.333}}}, "structure": {"cell": {"a": 4.759, "b": 18.548, "c": 6.766}, "sites": [["Ca", "4a", 0, 0, 0], ["Ca", "4c", 0, 0.4161, 0.25], ["Ca", "8f", 0, 0.1735, 0.0069], ["Si", "4c", 0, 0.5967, 0.25], ["N", "4c", 0, 0.9063, 0.25]], "relaxed_in": "r²SCAN+rVV10", "starting_structure": "a calculated one from the Alexandria database"}, "ground_state": {"method": "r²SCAN+rVV10", "program": "dft", "energy_above_hull_meV_per_atom": 47, "magnetic_order": "ferromagnetic", "kind_of_order_is_decided_in_this_method": false}, "notes_on_the_results": {"notes": ["By Löwdin's projections, N's p orbital along the axis of Vzz holds 1.46 electrons, and the two across it 1.45 each on average. These counts move charge from anions to cations, so they compare only between sites with like neighbours, and to about 0.03 electron. In our tests an imbalance of under 0.2 electron followed the gradient poorly.", "At Ca1, Ca2, Ca3 and Si, a coarser mesh of k-points may change the gradient by up to a quarter, or by 0.04 × 10²¹ V/m² where it is small.", "Where the asymmetry is near 1, Vzz's sign and axis say little.", "The remaining notes are on the crystal's structure and ground state.", "The magnetic order is undecided, since a rougher run with opposed spins, which are slight within the atomic spheres, ended near or below parallel spins and wasn't followed up."]}, "run_times": {"this_property": ["r²SCAN+rVV10 single point with electric field gradients, 2 runs (12 atoms, spin-polarised): 35 s (360 k-points) and 50 s (756 k-points) on 16 vCPUs (AMD EPYC).", "r²SCAN+rVV10 single point (12 atoms, 360 k-points, spin-polarised): 52 s on 16 vCPUs (AMD EPYC).", "Together these used 37 vCPU-minutes."]}}